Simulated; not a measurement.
{"formula": "Pb2CrO5", "space_group": "C2/m", "property": "relaxed structure and formation energy", "method": {"name": "r²SCAN", "program": "dft", "known_error": "On oxides and halides in our tests, it missed measured formation enthalpies by 0.07 eV per atom and volumes by 1% on average. Its competing phases and elements may have used any of our builds. Put on one zero, their energies agreed within 0.13 meV per atom in nine of ten, but about one magnetic run in fifty ended in another state."}, "notes": ["A learned potential took the relaxation's first steps, and DFT finished it. No distortion of lower symmetry was looked for, except any that an order of spins or orbitals brings, so the crystal may be unstable against one.", "The values with spin–orbit coupling rest on a further run, with no atom moved. All the others leave it out. In our tests on four compounds of Pb, formation energies lay 0.12 eV per atom below measured enthalpies on average without the coupling, and 0.03 below with it.", "The hull is built from a list of measured and predicted phases of these elements, in the same method. Most of those were relaxed by a learned potential and then loosely by DFT, which in a few left the potential's cell as it was.", "In our tests the cohesive energies of 22 transition metals missed by 0.4 eV per atom on average, and a compound carries its elements' errors in proportion.", "Without spin–orbit coupling, which lowers free atoms of Tl, Pb, Bi and Po, the cohesive energy is too high.", "A label such as Pb1 counts that element's sites, in the structure's order.", "The formation energy is relative to fcc Pb, antiferromagnetic bcc Cr and O₂ molecules.", "Our list of phases has no other structure of this formula, so none was compared.", "The gap in r²SCAN is typically 20 to 30% too narrow, by our tests."], "caution": "Some of these results are doubtful; see the notes after them.", "values": {"formation_energy_eV_per_atom": -1.671, "energy_above_hull_meV_per_atom": 0, "cohesive_energy_eV_per_atom": 4.59, "band_gap_eV": 1.92, "gap_is_direct": false, "least_direct_gap_eV": 2.17, "density_g_per_cm3": 6.98, "volume_Å3_per_atom": 16.24, "magnetic_order": "none", "formation_energy_with_spin_orbit_eV_per_atom": -1.595, "band_gap_with_spin_orbit_eV": 1.95, "least_direct_gap_with_spin_orbit_eV": 2.2, "dimensions_of_bonding": 3, "is_polar": false, "nearest_neighbours_Å": {"Cr–O": 1.64, "Pb–O": 2.29}, "neighbours": {"Pb1": "5 O (2 at 2.29, 1 at 2.51 and 2 at 2.70 Å) [2 more O at 3.07 Å]", "Pb2": "5 O (2 at 2.31, 1 at 2.48 and 2 at 2.80 Å) [4 more O at 3.11 to 3.12 Å]", "Cr": "4 O (2 at 1.64 and 2 at 1.65 Å) [CrO₄ tetrahedron]", "O1": "4 Pb (2 at 2.29 and 2 at 2.31 Å)", "O2 and O3": "1 Cr at 1.65 Å and 1 Pb at 2.48 to 2.51 Å (Cr–O–Pb 132 to 174°)", "O4": "1 Cr at 1.64 Å and 2 Pb at 2.70 and 2.80 Å"}, "shortest_distances_of_other_pairs_Å": {"Pb–Cr": 3.4, "Pb–Pb": 3.61}, "lowest_mixture_of_other_formulas": [{"formula": "Pb3CrO6", "space_group": "Cmc2_1", "share_of_atoms": 0.625, "formation_energy_eV_per_atom": -1.566, "structure_is_from": "Alexandria"}, {"formula": "PbCrO4", "space_group": "P2_1/c", "share_of_atoms": 0.375, "formation_energy_eV_per_atom": -1.765, "structure_is_from": "the Materials Project"}], "energy_above_that_mixture_meV_per_atom": -30}, "measured": ["Measured at an unlisted temperature: a = 14.001 Å, b = 5.675 Å, c = 7.137 Å and β = 115.22° (Williams et al., American Mineralogist 55, 784, 1970; COD 9000199). The relaxed volume is 1.3% larger. In the measured cell, the relaxed fractional coordinates put every atom within 0.08 Å of its measured place.", "Measured on Pb2CrO5 (C2/m): band gap 2.4 eV (film, spectral photoconductivity).", "Measured on Pb2CrO5 (C2/m): band gap 2.2 eV (film, spectral photoconductivity).", "Measured: density 7.01 g/cm³ (phoenicochroite).", "Measured: density 7.073 g/cm³ (phoenicochroite, from unit cell, X-ray).", "Measured: formation enthalpy -1172 kJ/mol (298.15 K, acid solution calorimetry).", "Measured: formation enthalpy -1172 kJ/mol, or -1.518 eV/atom (298.15 K, acid solution calorimetry).", "Measured: volume 15.86 Å³/atom (diffraction).", "Measured: volume 16.09 Å³/atom (diffraction).", "Measured: volume 16.03 Å³/atom (diffraction)."], "structure": {"cell": {"a": 13.994, "b": 5.705, "c": 7.16, "beta": 114.59}, "sites": [["Pb", "4i", 0.0197, 0, 0.2656], ["Pb", "4i", 0.3576, 0, 0.8897], ["Cr", "4i", 0.3298, 0, 0.3394], ["O", "4g", 0, 0.2478, 0], ["O", "4i", 0.2044, 0, 0.2944], ["O", "4i", 0.403, 0, 0.5897], ["O", "8j", 0.1458, 0.2681, 0.7692]], "relaxed_in": "r²SCAN", "before_relaxation": {"source": "a measured one from the Crystallography Open Database", "space_group": "C2/m", "cell": {"a": 14.001, "b": 5.675, "c": 7.137, "beta": 115.22}, "sites": [["Pb", "4i", 0.0206, 0, 0.2672], ["Pb", "4i", 0.3569, 0, 0.887], ["Cr", "4i", 0.3307, 0, 0.3407], ["O", "4g", 0, 0.2413, 0], ["O", "4i", 0.2011, 0, 0.2995], ["O", "4i", 0.407, 0, 0.6016], ["O", "8j", 0.1448, 0.2655, 0.7662]]}}, "notes_on_the_results": {"notes": ["Through its 5 O, Pb1 shares edges with 3 Pb, and corners with 2 Pb (Pb–O–Pb 108°) and 3 Cr. Through its 5 O, Pb2 shares edges with 3 Pb and 1 Cr, and corners with 2 Pb (Pb–O–Pb 108°) and 1 Cr. Through its 4 O, Cr shares an edge with 1 Pb, and corners with 4 Pb.", "The strongest bonds, judged by their lengths, form layers, but the longer bonds between those add up to enough for the network to count as three-dimensional. They wouldn't if all were about 0.1 Å longer, so calling it three-dimensional says little about how firmly the layers hold.", "The relaxed crystal is itself among the listed phases, one from the Materials Project, and the Materials Project or the COD lists a sample in its space group.", "No moments survive from a start with parallel spins.", "The band gap is indirect, from a point near k = (0, 0.5, 0) to Γ. The least direct gap lies at the zone-boundary point k = (1, 0, −0.5). Here k is in the reciprocal axes of the conventional cell."]}, "run_times": {"relaxation_and_ground_state": ["The learned potential PET-OMat, first guess at the structure, which DFT may not use (16 atoms): 9 s on 4 vCPUs (AMD EPYC).", "r²SCAN single point, 2 runs (16 atoms): 8 s (30 k-points) and 17 s (48 k-points, spin-polarised) on 4 vCPUs (AMD EPYC).", "r²SCAN relaxation, 2 runs (16 atoms): 11 s (160 k-points, 2 steps) and 61 s (48 k-points, 9 steps) on 16 vCPUs (AMD EPYC).", "r²SCAN single point with band energies (16 atoms, 48 k-points, bands at 89 k-points): 12 s on 16 vCPUs (AMD EPYC).", "r²SCAN single point with band energies (16 atoms, 48 k-points, bands at 29 k-points): 17 s on 4 vCPUs (AMD EPYC).", "r²SCAN+SOC single point with band energies (16 atoms, 30 k-points, bands at 10 k-points): 14 s on 16 vCPUs (AMD EPYC).", "Together these used 30 vCPU-minutes."]}}